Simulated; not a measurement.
{"material": "amorphous SiO₂/largely crystalline HfO₂ with an oxide layer of 50% Mg and 50% U", "family": "dipole layers between amorphous silica and largely crystalline hafnia", "design": {"dopant": "U", "codopant": "Mg", "share": 50}, "added_cations_1e14_per_cm2": {"Mg": 3.63, "U": 3.63}, "method": "Learned potentials made this structure. NEP89 quenched the two films, and PET-MAD relaxed them, and then, with every mass set to 25 u, melted the middle of the stack at 5000 K, held it at 3200 K for 4.5 ps, cooled it to 1400 K in 9 ps and then to 100 K, and relaxed it. r²SCAN at 500 eV (PAW, Γ point, dipole correction) then relaxed it for up to 12 steps, towards 0.12 eV/Å. Atoms tagged 0 stayed where the potentials put them, and those tagged 2 moved as one body. The undoped stacks' and crystalline oxides' values were calculated beforehand in the DFT code, with the same PAW files. A threshold shift is the vacuum step of a blank, which is the same stack with a layer of HfO₂, less this stack's.", "check_against_measurements": "This method missed its check: for six elements, differences between mean shifts were 0.32 V off, where 0.25 was allowed and predicting no change gives 0.44. That supports a large change's direction, and not its size. The other quantities are unchecked. No measured shift was compared for U.", "limits": "There is no silicon channel, gate metal or fixed charge, and the layer was put at the interface by hand. The potentials have no explicit long-range electrostatics. PET-MAD's energies favour large dipoles more than r²SCAN's do, so it probably exaggerates differences between layers. The slab's free faces can set its gap. The melt's height is fixed by an assumed volume for each oxide, which the added thickness mostly repeats.", "note": "This is one small glass. Its step scatters from glass to glass by 0.6 to 1.2 V, depending on the layer, so only the mean of many is a prediction. A state's shares are as the DFT code divides it among the atoms, and another division would give other shares.", "zero_of_the_shifts": "The blank only adds HfO₂ to HfO₂, which should shift nothing, yet its vacuum step lies 0.26 ± 0.05 V from that of the stack with no layer, for an unknown cause. So the zero of these shifts is unsure by about that much, and those from the blank were mostly more negative than the measured ones.", "threshold_shift_of_all_cells_V": {"mean": -0.366, "standard_error": 0.068, "cells": 126, "mean_from_the_stack_with_no_layer": -0.092}, "r2SCAN": {"vacuum_step_hafnia_less_silica_eV": -1.858, "slab_gap_eV": 0.468, "highest_filled_state_shares": {"O": 0.94, "Si": 0.04, "Hf": 0.0, "U": 0.0, "Mg": 0.02}, "lowest_empty_state_shares": {"O": 0.11, "Si": 0.0, "Hf": 0.0, "U": 0.89, "Mg": 0.0}, "threshold_shift_V": 0.162, "largest_force_left_eV_per_angstrom": 0.075, "dopants": {"Mg": {"effective_coordination_number": 4.09, "oxygen_bond_angstrom": 1.963, "share_of_its_oxygens_on_Si": 0.6, "share_of_its_oxygens_on_Hf": 0.33}, "U": {"effective_coordination_number": 4.14, "oxygen_bond_angstrom": 1.995, "share_of_its_oxygens_on_Si": 0.33, "share_of_its_oxygens_on_Hf": 0.56}}, "Si_O_Si_bridges": 40, "oxygens_on_one_Si": 16, "O_O_bonds": 0}, "structure_from_the_learned_potentials": {"cell_angstrom": [10.5, 10.5, 29.0], "elements": "O O O O O Si Si O O O O O O O Si O O Si O O O Si Si Si Si O O Si O O O Si O Si O O O O O O O Si O O O Si O Si O O Si Si O O Si O Si O O Si Si O O O Si O Si O O Si O Si O O O O Hf Hf O Hf Hf O O O O O O O O Hf O O Hf Hf O Hf O Hf Hf O O O Hf O Hf Hf O Hf O Hf O O O O Hf O Hf Hf O Hf O Hf O Hf O O O O O O O O O O O O O O O Hf Hf Hf O O O U O U O Mg O Mg O O O O Mg Mg O O O O U O O U O O", "tags": "000100001100000111100001011101001111100100100110101111101101001110011110211212212211111222212122211111211222112122121222111211122212112221212112111111111111111111111111", "positions_angstrom": [[8.595, 2.858, 5.128], [7.49, 2.323, 7.439], [4.572, 2.184, 7.723], [4.28, 8.206, 9.967], [8.938, 7.068, 8.38], [7.246, 3.088, 6.03], [4.482, 1.883, 6.134], [7.182, 4.684, 6.312], [3.086, 6.315, 15.278], [4.268, 0.256, 9.601], [0.291, 10.341, 7.793], [3.583, 8.041, 5.677], [9.866, 8.601, 6.087], [5.073, 6.066, 6.241], [10.054, 2.414, 5.731], [5.224, 9.787, 20.295], [10.452, 9.249, 15.152], [4.781, 1.787, 9.361], [5.438, 8.868, 12.316], [5.875, 2.416, 5.45], [7.478, 7.368, 6.278], [3.532, 6.531, 6.281], [8.811, 2.454, 8.361], [5.416, 7.862, 11.07], [6.568, 6.095, 6.815], [8.979, 3.79, 9.228], [9.851, 9.31, 10.054], [4.348, 2.7, 16.633], [2.935, 6.519, 7.801], [3.442, 5.091, 9.874], [10.207, 0.818, 5.393], [3.209, 9.513, 6.264], [2.567, 6.809, 19.241], [1.578, 2.206, 15.364], [8.815, 4.511, 17.65], [0.298, 7.441, 11.395], [9.03, 1.156, 9.288], [2.65, 5.409, 5.467], [6.499, 6.269, 8.436], [6.362, 1.788, 9.989], [4.184, 0.282, 5.889], [2.167, 3.931, 6.008], [1.012, 5.761, 9.502], [8.343, 9.506, 7.906], [10.048, 2.59, 7.341], [7.662, 6.776, 9.448], [3.947, 2.674, 10.347], [9.527, 10.202, 8.803], [3.814, 4.265, 12.657], [0.786, 3.398, 5.304], [3.697, 5.334, 11.45], [0.565, 9.006, 11.06], [8.075, 5.713, 10.578], [2.157, 5.858, 11.992], [0.777, 5.958, 11.092], [2.064, 4.099, 7.642], [3.382, 9.436, 9.453], [10.253, 4.769, 11.506], [1.741, 9.798, 5.669], [8.871, 4.325, 10.743], [8.673, 8.107, 7.111], [3.147, 9.31, 7.866], [5.526, 3.068, 15.612], [5.61, 5.757, 15.156], [4.58, 6.822, 15.71], [3.262, 2.797, 5.603], [2.335, 5.307, 8.713], [6.885, 7.897, 10.336], [5.274, 8.294, 15.461], [7.108, 1.891, 11.459], [4.923, 6.381, 11.601], [0.245, 10.005, 6.203], [3.939, 2.739, 23.805], [7.88, 9.828, 20.179], [7.922, 0.558, 11.966], [1.497, 2.738, 23.865], [9.607, 4.554, 19.536], [2.646, 4.488, 23.44], [9.147, 7.988, 21.851], [7.027, 5.003, 16.308], [0.058, 6.237, 22.341], [9.187, 9.743, 23.801], [10.331, 6.43, 20.12], [0.535, 10.145, 17.825], [7.87, 3.07, 19.811], [0.275, 9.817, 12.408], [1.249, 1.284, 14.155], [9.187, 2.742, 23.804], [6.745, 2.74, 23.858], [2.646, 0.988, 23.439], [6.426, 0.99, 22.04], [6.027, 4.493, 17.886], [7.892, 4.489, 23.432], [0.677, 1.016, 19.498], [1.497, 9.736, 23.864], [0.06, 2.74, 22.335], [9.149, 0.996, 21.847], [6.585, 8.895, 17.1], [1.053, 8.311, 19.08], [3.722, 0.779, 13.023], [0.765, 4.652, 17.974], [8.824, 1.088, 14.699], [2.646, 7.986, 23.441], [8.278, 9.316, 15.972], [9.471, 0.373, 16.802], [5.308, 6.24, 22.331], [6.422, 4.49, 22.041], [7.893, 7.989, 23.433], [3.525, 4.056, 17.238], [10.004, 4.106, 16.088], [3.899, 0.99, 21.853], [8.224, 3.774, 15.2], [6.746, 6.24, 23.857], [3.939, 9.742, 23.811], [4.438, 8.027, 19.386], [3.898, 7.994, 21.854], [9.666, 7.67, 16.266], [7.896, 0.99, 23.431], [1.174, 0.989, 22.049], [0.062, 9.737, 22.334], [10.226, 5.955, 15.45], [4.1, 0.631, 19.208], [5.162, 6.197, 20.212], [5.308, 2.74, 22.332], [9.372, 1.393, 18.586], [7.839, 5.693, 19.874], [6.599, 7.947, 18.848], [1.172, 4.49, 22.054], [1.499, 6.237, 23.872], [3.942, 6.24, 23.808], [0.149, 9.707, 20.298], [6.747, 9.74, 23.859], [2.758, 9.37, 19.378], [2.428, 1.638, 19.09], [9.144, 4.496, 21.849], [3.895, 4.494, 21.851], [9.187, 6.239, 23.812], [0.08, 2.869, 20.236], [1.174, 7.984, 22.052], [8.336, 7.644, 19.889], [5.308, 9.741, 22.335], [6.127, 4.479, 19.77], [4.801, 9.538, 17.855], [6.424, 7.991, 22.042], [4.901, 1.722, 17.773], [7.584, 1.128, 19.776], [5.441, 2.525, 20.21], [2.39, 5.723, 17.435], [8.178, 3.143, 11.557], [1.378, 9.93, 13.96], [6.102, 2.253, 12.662], [2.494, 5.032, 13.911], [9.431, 8.085, 18.309], [7.7, 6.93, 16.507], [4.318, 6.86, 17.366], [7.426, 0.242, 17.737], [4.231, 2.455, 12.201], [6.903, 2.317, 14.468], [1.45, 3.846, 15.091], [1.983, 9.353, 10.322], [8.406, 8.313, 13.103], [0.252, 2.109, 16.412], [8.699, 9.986, 13.634], [1.146, 7.423, 17.21], [3.01, 8.912, 14.019], [4.625, 9.914, 14.025], [6.35, 0.177, 14.491], [3.081, 1.887, 15.928]]}, "structure_after_r2SCAN": {"cell_angstrom": [10.5, 10.5, 29.0], "elements": "O O O O O Si Si O O O O O O O Si O O Si O O O Si Si Si Si O O Si O O O Si O Si O O O O O O O Si O O O Si O Si O O Si Si O O Si O Si O O Si Si O O O Si O Si O O Si O Si O O O O Hf Hf O Hf Hf O O O O O O O O Hf O O Hf Hf O Hf O Hf Hf O O O Hf O Hf Hf O Hf O Hf O O O O Hf O Hf Hf O Hf O Hf O Hf O O O O O O O O O O O O O O O Hf Hf Hf O O O U O U O Mg O Mg O O O O Mg Mg O O O O U O O U O O", "tags": "000100001100000111100001011101001111100100100110101111101101001110011110211212212211111222212122211111211222112122121222111211122212112221212112111111111111111111111111", "positions_angstrom": [[8.595, 2.858, 5.128], [7.49, 2.323, 7.439], [4.572, 2.184, 7.723], [4.256, 8.228, 10.023], [8.938, 7.068, 8.38], [7.246, 3.088, 6.03], [4.482, 1.883, 6.134], [7.182, 4.684, 6.312], [3.144, 6.293, 15.164], [4.316, 0.246, 9.59], [0.291, 10.341, 7.793], [3.583, 8.041, 5.677], [9.866, 8.601, 6.087], [5.073, 6.066, 6.241], [10.054, 2.414, 5.731], [5.414, 9.754, 20.115], [10.554, 9.275, 15.222], [4.771, 1.792, 9.333], [5.522, 8.824, 12.346], [5.875, 2.416, 5.45], [7.478, 7.368, 6.278], [3.532, 6.531, 6.281], [8.811, 2.454, 8.361], [5.438, 7.849, 11.058], [6.568, 6.095, 6.815], [8.986, 3.8, 9.217], [9.841, 9.301, 10.051], [4.51, 2.697, 16.514], [2.935, 6.519, 7.801], [3.453, 5.083, 9.856], [10.207, 0.818, 5.393], [3.209, 9.513, 6.264], [2.683, 6.794, 19.049], [1.755, 2.162, 15.22], [8.921, 4.405, 17.477], [0.319, 7.457, 11.403], [9.029, 1.156, 9.295], [2.65, 5.409, 5.467], [6.499, 6.269, 8.436], [6.356, 1.847, 9.957], [4.184, 0.282, 5.889], [2.167, 3.931, 6.008], [1.011, 5.786, 9.487], [8.343, 9.506, 7.906], [10.048, 2.59, 7.341], [7.669, 6.77, 9.437], [3.903, 2.66, 10.306], [9.527, 10.202, 8.803], [3.806, 4.262, 12.615], [0.786, 3.398, 5.304], [3.72, 5.34, 11.416], [0.56, 9.019, 11.044], [8.084, 5.712, 10.579], [2.184, 5.897, 11.947], [0.788, 5.979, 11.07], [2.064, 4.099, 7.642], [3.385, 9.457, 9.45], [10.281, 4.78, 11.502], [1.741, 9.798, 5.669], [8.899, 4.332, 10.729], [8.673, 8.107, 7.111], [3.147, 9.31, 7.866], [5.713, 3.099, 15.526], [5.688, 5.726, 14.978], [4.66, 6.774, 15.554], [3.262, 2.797, 5.603], [2.335, 5.307, 8.713], [6.897, 7.903, 10.321], [5.32, 8.257, 15.322], [7.105, 1.932, 11.408], [4.959, 6.366, 11.583], [0.245, 10.005, 6.203], [4.073, 2.683, 23.614], [8.041, 9.741, 20.053], [7.866, 0.554, 11.926], [1.631, 2.682, 23.674], [9.718, 4.492, 19.356], [2.781, 4.432, 23.248], [9.281, 7.932, 21.66], [7.09, 4.89, 16.093], [0.192, 6.181, 22.15], [9.322, 9.687, 23.61], [10.415, 6.396, 19.891], [0.834, 10.126, 17.692], [8.003, 2.98, 19.628], [0.191, 9.795, 12.41], [1.515, 1.27, 13.971], [9.321, 2.686, 23.612], [6.88, 2.684, 23.667], [2.78, 0.932, 23.248], [6.561, 0.934, 21.849], [6.128, 4.487, 17.723], [8.027, 4.433, 23.241], [0.876, 0.978, 19.358], [1.631, 9.68, 23.673], [0.194, 2.684, 22.144], [9.283, 0.94, 21.656], [6.654, 8.846, 16.953], [1.212, 8.358, 18.856], [3.872, 0.666, 12.784], [0.889, 4.577, 17.799], [8.906, 0.995, 14.607], [2.78, 7.93, 23.25], [8.314, 9.219, 15.761], [9.669, 0.196, 16.619], [5.442, 6.184, 22.14], [6.556, 4.434, 21.85], [8.027, 7.933, 23.242], [3.639, 4.02, 17.118], [10.103, 3.996, 15.918], [4.033, 0.934, 21.662], [8.347, 3.682, 15.018], [6.88, 6.184, 23.665], [4.074, 9.686, 23.619], [4.578, 7.997, 19.252], [4.032, 7.938, 21.663], [9.687, 7.543, 16.078], [8.03, 0.934, 23.239], [1.309, 0.933, 21.858], [0.196, 9.681, 22.143], [10.328, 5.847, 15.273], [4.273, 0.646, 19.094], [5.286, 6.142, 20.03], [5.443, 2.684, 22.141], [9.536, 1.24, 18.439], [7.961, 5.636, 19.682], [6.722, 7.892, 18.682], [1.307, 4.434, 21.862], [1.633, 6.181, 23.68], [4.076, 6.184, 23.616], [0.271, 9.654, 20.114], [6.881, 9.684, 23.668], [2.911, 9.364, 19.291], [2.614, 1.654, 18.978], [9.278, 4.44, 21.657], [4.029, 4.438, 21.66], [9.322, 6.183, 23.621], [0.213, 2.817, 20.041], [1.309, 7.928, 21.861], [8.488, 7.584, 19.695], [5.442, 9.685, 22.144], [6.257, 4.427, 19.592], [4.894, 9.492, 17.703], [6.558, 7.935, 21.851], [5.068, 1.68, 17.607], [7.774, 1.026, 19.604], [5.56, 2.448, 20.018], [2.486, 5.686, 17.297], [8.234, 3.123, 11.538], [1.368, 9.906, 13.9], [6.115, 2.319, 12.612], [2.46, 5.054, 13.802], [9.52, 8.156, 18.073], [7.784, 6.822, 16.353], [4.417, 6.792, 17.214], [7.55, 0.137, 17.625], [4.235, 2.461, 12.143], [7.024, 2.234, 14.352], [1.582, 3.798, 15.009], [1.98, 9.406, 10.339], [8.437, 8.159, 13.163], [0.41, 1.981, 16.236], [8.604, 9.9, 13.531], [1.211, 7.304, 17.046], [3.013, 8.893, 13.917], [4.632, 9.892, 13.953], [6.393, 0.171, 14.425], [3.285, 1.881, 15.749]]}, "run_times": ["melt and quench of 2 cells with the learned potential PET-MAD, 64 runs (168 atoms): 2,465 to 4,937 s each on 4 vCPUs (AMD EPYC, Intel Xeon).", "r²SCAN relaxation, 128 runs (168 atoms): 427 to 2,432 s each on 16 vCPUs (AMD EPYC, Intel Xeon).", "HSE06 single point, 4 runs (168 atoms): 837 to 1,033 s each on 16 vCPUs (AMD EPYC)."]}